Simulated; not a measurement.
{"material": "amorphous Si₆₈Al₁₉Zr₁₃ oxide", "nominal_atomic_percent": {"Al": 6.54, "O": 65.58, "Si": 23.41, "Zr": 4.48}, "how_its_cells_were_made": "The learned potential PET-MAD-S 1.6 cooled 6 melts of about 99 atoms (starting temperature 3600 to 4500 K) at 79 to 98 K/ps, with its pressure corrected to DFT's, to 45% of their starting temperature, and then to 300 K in a few ps. VASP, in r²SCAN+rVV10 without spin, then relaxed each glass's atoms and volume at 0 K. Springs kept the hot anions from pairing. So fast a quench leaves more disorder than a real glass has, and the composition may really crystallise or unmix.", "cell": "Number 6 of 6. One cell's values scatter about the glass's.", "atoms_in_the_cell": {"Al": 6, "O": 65, "Si": 23, "Zr": 5}, "structure": {"method": "A learned potential's quench, last relaxed in r²SCAN+rVV10 by our DFT code.", "cubic_cell_side_angstrom": 10.787, "positions_angstrom": {"Al": [[4.19, 4.73, 7.34], [6.03, 9.22, 1.56], [5.4, 9.08, 6.7], [0.75, 4.03, 6.13], [8.22, 7.88, 6.41], [8.05, 2.36, 3.26]], "O": [[8.01, 1.39, 10.46], [5.11, 5.81, 10.33], [7.19, 4.04, 10.23], [1.67, 7.12, 8.58], [5.54, 2.18, 10.66], [3.24, 2.86, 4.37], [6.93, 2.58, 5.97], [5.33, 7.53, 1.69], [8.44, 4.45, 7.73], [4.63, 0.69, 3.99], [2.28, 3.8, 6.96], [0.15, 5.41, 7.21], [4.94, 4.25, 5.8], [6.13, 9.34, 3.36], [9.51, 7.34, 0.7], [4.52, 8.53, 5.37], [6.73, 8.21, 7.23], [1.72, 1.86, 8.9], [5.34, 4.04, 3.13], [3.55, 6.36, 7.05], [0.56, 4.75, 4.62], [2.47, 0.34, 5.43], [8.28, 9.98, 8.73], [1.86, 8.59, 6.4], [7.57, 6.39, 9.77], [3.91, 8.88, 7.87], [7.0, 1.23, 8.06], [1.42, 6.15, 2.56], [9.75, 2.32, 2.92], [6.19, 10.66, 5.89], [2.98, 6.73, 0.73], [10.09, 9.57, 10.55], [10.67, 2.55, 6.34], [7.3, 0.92, 3.85], [1.23, 3.13, 1.8], [0.44, 10.74, 6.99], [10.3, 7.16, 3.97], [0.76, 0.82, 0.7], [4.46, 8.42, 10.27], [4.41, 0.16, 9.53], [5.11, 10.66, 1.24], [9.63, 9.26, 2.52], [5.93, 5.14, 7.94], [3.96, 3.58, 8.68], [9.24, 7.51, 7.86], [3.6, 5.66, 4.11], [1.08, 8.47, 1.33], [10.1, 5.8, 9.38], [7.29, 2.76, 1.76], [7.37, 5.49, 1.82], [1.59, 4.49, 9.36], [7.77, 3.98, 4.07], [6.39, 6.11, 4.28], [3.2, 1.66, 0.66], [9.74, 1.27, 8.55], [7.24, 9.0, 0.37], [8.52, 6.14, 6.08], [2.18, 0.93, 2.95], [8.7, 8.87, 5.08], [8.78, 0.69, 6.2], [3.08, 8.2, 2.97], [10.04, 4.95, 2.4], [9.72, 3.57, 0.45], [2.11, 9.71, 9.55], [0.39, 9.65, 4.56]], "Si": [[8.2, 0.75, 9.02], [6.05, 10.76, 4.14], [4.5, 7.05, 0.36], [0.19, 5.78, 3.49], [2.72, 7.66, 7.41], [0.81, 5.75, 8.76], [7.22, 1.11, 6.45], [4.58, 0.95, 0.19], [10.14, 1.19, 6.91], [10.41, 3.36, 1.91], [1.86, 1.65, 1.55], [2.15, 7.42, 1.94], [6.39, 5.3, 9.49], [9.92, 8.75, 4.05], [3.69, 9.53, 9.4], [4.21, 4.19, 4.31], [3.13, 1.23, 4.21], [6.74, 4.93, 3.19], [10.3, 8.71, 1.15], [1.34, 10.01, 5.8], [7.03, 2.57, 0.23], [2.4, 3.29, 8.55], [9.31, 5.83, 7.62]], "Zr": [[8.84, 5.37, 0.48], [7.11, 4.56, 6.13], [0.69, 0.3, 9.65], [8.42, 8.34, 9.8], [4.68, 7.37, 3.85]]}}, "density": {"method": "The volume that VASP's r²SCAN+rVV10 gave after the learned potential's quench.", "known_error": "It was 4% from the measured density (root mean square) in 45 oxide glasses and dense films.", "g_per_cm3": 3.05}, "thermal_conductivity": {"method": "Calculated by the harmonic theory of Allen and Feldman, in r²SCAN+rVV10 without spin, by our plane-wave PAW DFT code. That relaxed the cell's atoms again at its volume, to 0.003 eV/Å, and found its force constants by perturbation theory, at 500 eV and Γ. They were interpolated to 4×4×4 wavevectors, with the long-ranged forces of the Born charges. A mode's diffusivity sums its couplings to the others by the heat flux, and we gave that sum's delta function a Gaussian's standard deviation of 1.5 meV, which is four spacings of the lower half of the modes. The modes have Bose–Einstein statistics, and the structure is frozen at every temperature. Anharmonicity, the long free paths of sound waves, any electrons' heat and a film's interfaces are left out.", "known_error": "It usually reads low, and it failed its check on films. For about 55 bulk oxide glasses at room temperature, it gave a median 0.8 of the measured value, and 0.65 to 1.1 for eight in ten. About a quarter of those were measured as diffusivities, which we multiplied by our own heat capacities. For 19 oxide and nitride films the median was 0.8 too, but that range was 0.5 to 1.6, and it predicted the changes between one laboratory's films no better than assuming none. In–Zn and In–Ga–Zn oxides read 0.45 to 0.75, and no oxide of Hf or Zr could be checked. Other temperatures are nearly unchecked, and the cold values can be much lower still, as Si₃N₄'s was at 100 K.", "at_300_k_w_per_m_k": 0.917, "along_x_y_and_z_at_300_k_w_per_m_k": [0.947, 0.912, 0.892], "by_temperature_w_per_m_k": {"100 K": 0.455, "150 K": 0.634, "200 K": 0.758, "250 K": 0.849, "300 K": 0.917, "400 K": 1.01, "500 K": 1.07, "600 K": 1.11}}, "dielectric_response": {"method": "Perturbation theory in r²SCAN+rVV10 by our DFT code, on a shifted 2×2×2 mesh, with the ions' part from the harmonic modes at Γ. One soft mode can dominate that part in a cell.", "known_error": "These weren't themselves checked against measurements. In 356 oxide cells both constants were a median 2% above those of a method in VASP, whose static constant erred by about 25% against measured oxides. That one was 1.6 to 1.8 times too high for five of nine films with much La or Zr, and only 0.4 to 0.6 of the four highest measured constants, those of Nb₂O₅, SrTa₂O₆, LaLuO₃ and a bismuth borate.", "electronic_dielectric_constant": 2.71, "static_dielectric_constant": 6.8, "mean_born_charges_e": {"Al": 2.81, "O": -1.79, "Si": 3.35, "Zr": 4.56}}, "run_times": ["r²SCAN+rVV10 relaxation, perturbation theory with a field and Allen–Feldman sums in our DFT code (99 atoms): 426 s on 16 vCPUs (AMD EPYC)."]}